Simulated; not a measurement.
{"formula": "Eu3BiO7", "space_group": "P-1", "property": "Mössbauer parameters", "of": {"nucleus": "151Eu"}, "method": {"name": "r²SCAN", "program": "dft", "known_error": "In our tests its isomer shifts missed 26 measured ones by 1.3 mm/s on average, of a range of 14."}, "notes": ["The parameters are for atoms at rest. Velocities are for the γ ray of 21.54 keV. The coupling is eQVzz, for the ground level's tabulated quadrupole moment Q of +903 mb (Stone, IAEA, INDC(NDS)-0833, 2021). A site's number counts its element's sites in the structure's order.", "The isomer shift is against EuF₃, from the density at the nucleus by a straight line that is fitted to the measured shifts of 26 sites. It spreads the shifts of Eu(II) about half as widely again as they are measured. For Eu(III) it has held only in oxides and a fluoride. Beside Cl and Br, r²SCAN left that ion partly divalent, and its shift 4 mm/s too low. We haven't compared this nucleus's calculated couplings with measured ones.", "Spin–orbit coupling is left out, which can move the gradients at and beside Eu and Bi. In our tests it moved some heavy elements' by next to nothing, and Bi's in Bi₂Se₃ by over half.", "The gradients are those of the magnetic state, whose order, uneven filling of the orbitals or slight distortion can give a site a gradient or an asymmetry that the structure's symmetry forbids.", "The line was fitted to shifts from −13.6 to +0.8 mm/s, so one outside that range may be further off.", "The remaining notes are on the crystal's structure and ground state.", "r²SCAN puts Eu's filled 4f levels too high, which narrows the gap of a compound of divalent Eu or closes it, and its volume can be 5% too small. It also binds trivalent Eu too weakly, by about 0.6 eV for each Eu atom beyond its usual error, in our test against measurement.", "Beside the open 4f shell of trivalent Ce, Eu or Yb, the gap in r²SCAN usually opens at the 4f levels, and was 4 to 8 times too narrow in our tests on five oxides.", "r²SCAN can choose the wrong magnetic order, or give one to a crystal that really has none."], "caution": "The crystal's structure or ground state is in some doubt; see the notes after the results.", "structure": {"cell": {"a": 6.562, "b": 6.619, "c": 7.792, "alpha": 89.89, "beta": 72.74, "gamma": 81.5}, "sites": [["Eu", "2i", 0.0052, 0.5347, 0.2472], ["Eu", "2i", 0.4673, 0.2667, 0.3818], ["Eu", "2i", 0.4863, 0.254, 0.8795], ["Bi", "1a", 0, 0, 0], ["Bi", "1b", 0, 0, 0.5], ["O", "2i", 0.0729, 0.2911, 0.0126], ["O", "2i", 0.0742, 0.2945, 0.4527], ["O", "2i", 0.0871, 0.8886, 0.227], ["O", "2i", 0.3325, 0.9226, 0.4511], ["O", "2i", 0.346, 0.9291, 0.8841], ["O", "2i", 0.3513, 0.4431, 0.6655], ["O", "2i", 0.3632, 0.4569, 0.1567]], "relaxed_in": "r²SCAN", "starting_structure": "a guess, made by putting other elements into another crystal's structure, and relaxing or resizing it with learned potentials"}, "values": {"sites": {"Eu1": {"isomer_shift_mm_per_s": 2.0, "quadrupole_coupling_mm_per_s": null}, "Eu2": {"isomer_shift_mm_per_s": 1.3, "quadrupole_coupling_mm_per_s": null}, "Eu3": {"isomer_shift_mm_per_s": 0.0, "quadrupole_coupling_mm_per_s": null}}, "mean_isomer_shift_mm_per_s": 1.1}, "ground_state": {"method": "r²SCAN", "program": "dft", "energy_above_hull_meV_per_atom": 0, "magnetic_order": "ferromagnetic"}, "notes_on_the_results": {"notes": ["At Eu1 the calculation gives a quadrupole coupling eQVzz of +9.12 mm/s, from Vzz = +7.26 at 58° to its shortest bond (to O) and η = 0.61, with Vzz in 10²¹ V/m².", "At Eu2 the calculation gives a quadrupole coupling eQVzz of −9.72 mm/s, from Vzz = −7.74 at 34° to its shortest bond (to O) and η = 0.92, with Vzz in 10²¹ V/m².", "At Eu3 the calculation gives a quadrupole coupling eQVzz of −11.26 mm/s, from Vzz = −8.96 towards a neighbouring O and η = 0.85, with Vzz in 10²¹ V/m².", "No quadrupole coupling is given as a value, since the f shell isn't half full, and this calculation can't be relied on for which of its orbitals are filled.", "No hyperfine field is given, since in our tests at Eu and Gd its contact part was 3 to 8 times the whole measured field.", "The remaining notes are on the crystal's structure and ground state.", "Its Eu has a moment of about 6 μB, which marks it as trivalent, or nearly so. The real trivalent ion has no moment in its ground state, since its orbital moment, which is left out here, cancels its spin. r²SCAN also puts its one empty majority-spin 4f level at or just above the Fermi level, which closes any real gap or makes it far too narrow."]}, "run_times": {"this_property": ["r²SCAN single point with electric field gradients (22 atoms, 144 k-points, spin-polarised): 3.3 min on 16 vCPUs (Intel Xeon)."]}}